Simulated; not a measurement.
{"formula": "Fe2(SeO3)3", "space_group": "P6_3/m", "property": "infrared spectrum", "method": {"name": "r²SCAN+U (U = 2.5 eV on Fe), from the harmonic vibrations at Γ and the Born charges, with those charges from Berry phases, and with the electronic permittivity in HSE06", "program": "dft", "known_error": "In our tests of r²SCAN on 200 measured infrared and Raman lines of 41 crystals, half of the frequencies were within 1.6% and nine in ten within 7%, soft ones worst, but no intensity was compared with a measurement; none of those tests was on a magnet."}, "notes": ["In our tests HSE06's electronic permittivity was 5% below the measured one in MnO, and 7 to 25% below PBEsol+U's in four oxides.", "By symmetry, the optical modes are 8Ag + 6E1g + 8E2g, seen in Raman spectra alone; 5Au + 7E1u, seen in infrared spectra alone; and 6Bg + 8Bu + 6E2u, seen in neither.", "Only a few kinds of bond are examined in naming a mode's motion, so it may also stretch others.", "The lines are at their harmonic, transverse frequencies. Stability away from Γ wasn't calculated. Intensities are areas, averaged over directions and for a mole of the formula as it's written. A relative one has the largest as 100, and is null where symmetry forbids the line. Brackets give the direction of the field that is absorbed. Only the main shares of the kinetic energy are given.", "The remaining notes are on the crystal's structure and ground state.", "In our tests on oxides, the gap in r²SCAN with a U missed measured ones by 0.5 eV on average, and was about as often too wide as too narrow.", "r²SCAN+U can choose the wrong magnetic order, or give one to a crystal that really has none."], "caution": "Some of these results are doubtful; see the notes after them.", "values": {"infrared_active_lines": 12, "strongest_line_cm-1": 655, "its_intensity_km_per_mol": 2926, "total_intensity_km_per_mol": 11609, "highest_polar_longitudinal_frequency_cm-1": 921, "lines": [{"frequency_cm-1": 75, "symmetry": "Bg", "relative_intensity": null, "raman_active": false, "kinetic_energy": "O 61%, Fe 24%"}, {"frequency_cm-1": 85, "symmetry": "E2u", "relative_intensity": null, "raman_active": false, "kinetic_energy": "O 45%, Se 38%, Fe 17%", "motion": "shifts SeO₃ groups"}, {"frequency_cm-1": 98, "symmetry": "E2g", "relative_intensity": null, "raman_active": true, "kinetic_energy": "Se 46%, Fe 30%, O 23%"}, {"frequency_cm-1": 99, "symmetry": "E1g", "relative_intensity": null, "raman_active": true, "kinetic_energy": "Se 42%, Fe 30%, O 28%"}, {"frequency_cm-1": 107, "symmetry": "E2u", "relative_intensity": null, "raman_active": false, "kinetic_energy": "O 52%, Fe 32%, Se 16%"}, {"frequency_cm-1": 110, "symmetry": "Bu", "relative_intensity": null, "raman_active": false, "kinetic_energy": "Se 67%, O 32%", "motion": "shifts SeO₃ groups"}, {"frequency_cm-1": 121, "symmetry": "E1g", "relative_intensity": null, "raman_active": true, "kinetic_energy": "O 66%, Fe 18%, Se 16%"}, {"frequency_cm-1": 129, "symmetry": "Ag", "relative_intensity": null, "raman_active": true, "kinetic_energy": "Se 69%, O 27%", "motion": "shifts SeO₃ groups"}, {"frequency_cm-1": 149, "symmetry": "Ag", "relative_intensity": null, "raman_active": true, "kinetic_energy": "Se 53%, O 36%", "motion": "shifts SeO₃ groups"}, {"frequency_cm-1": 151, "symmetry": "E2g", "relative_intensity": null, "raman_active": true, "kinetic_energy": "Se 65%, O 32%", "motion": "shifts SeO₃ groups"}, {"frequency_cm-1": 168, "symmetry": "Bg", "relative_intensity": null, "raman_active": false, "kinetic_energy": "O 47%, Se 29%, Fe 24%"}, {"frequency_cm-1": 173, "symmetry": "E1u (⊥ c)", "relative_intensity": 4, "raman_active": false, "kinetic_energy": "Se 68%, O 24%", "motion": "shifts SeO₃ groups"}, {"frequency_cm-1": 195, "symmetry": "Au (∥ c)", "relative_intensity": 14, "raman_active": false, "kinetic_energy": "O 70%, Fe 30%", "motion": "turns SeO₃ groups"}, {"frequency_cm-1": 199, "symmetry": "E1g", "relative_intensity": null, "raman_active": true, "kinetic_energy": "O 88%", "motion": "turns SeO₃ groups"}, {"frequency_cm-1": 201, "symmetry": "Bu", "relative_intensity": null, "raman_active": false, "kinetic_energy": "Se 70%, O 16%", "motion": "shifts SeO₃ groups"}, {"frequency_cm-1": 201, "symmetry": "Bg", "relative_intensity": null, "raman_active": false, "kinetic_energy": "O 45%, Fe 34%, Se 21%"}, {"frequency_cm-1": 218, "symmetry": "E2g", "relative_intensity": null, "raman_active": true, "kinetic_energy": "O 68%, Se 23%"}, {"frequency_cm-1": 222, "symmetry": "Ag", "relative_intensity": null, "raman_active": true, "kinetic_energy": "O 66%, Fe 30%"}, {"frequency_cm-1": 226, "symmetry": "E1u (⊥ c)", "relative_intensity": 35, "raman_active": false, "kinetic_energy": "O 69%, Fe 18%"}, {"frequency_cm-1": 227, "symmetry": "E2u", "relative_intensity": null, "raman_active": false, "kinetic_energy": "O 75%", "motion": "turns SeO₃ groups"}, {"frequency_cm-1": 233, "symmetry": "Au (∥ c)", "relative_intensity": 12, "raman_active": false, "kinetic_energy": "O 59%, Fe 32%"}, {"frequency_cm-1": 235, "symmetry": "Bu", "relative_intensity": null, "raman_active": false, "kinetic_energy": "O 79%, Fe 20%", "motion": "turns SeO₃ groups"}, {"frequency_cm-1": 311, "symmetry": "E1u (⊥ c)", "relative_intensity": 12, "raman_active": false, "kinetic_energy": "O 68%, Fe 18%", "motion": "bends SeO₃ groups"}, {"frequency_cm-1": 320, "symmetry": "Ag", "relative_intensity": null, "raman_active": true, "kinetic_energy": "Fe 44%, Se 28%, O 28%"}, {"frequency_cm-1": 321, "symmetry": "Au (∥ c)", "relative_intensity": 0, "raman_active": false, "kinetic_energy": "O 65%, Se 21%", "motion": "turns SeO₃ groups"}, {"frequency_cm-1": 324, "symmetry": "E2g", "relative_intensity": null, "raman_active": true, "kinetic_energy": "O 74%, Se 17%", "motion": "bends SeO₃ groups"}, {"frequency_cm-1": 334, "symmetry": "E1g", "relative_intensity": null, "raman_active": true, "kinetic_energy": "Fe 44%, O 38%, Se 17%", "motion": "stretches Fe–O"}, {"frequency_cm-1": 339, "symmetry": "Bu", "relative_intensity": null, "raman_active": false, "kinetic_energy": "Fe 52%, O 33%"}, {"frequency_cm-1": 346, "symmetry": "E2u", "relative_intensity": null, "raman_active": false, "kinetic_energy": "O 57%, Fe 33%", "motion": "stretches Fe–O"}, {"frequency_cm-1": 350, "symmetry": "Bg", "relative_intensity": null, "raman_active": false, "kinetic_energy": "O 66%, Se 20%", "motion": "turns SeO₃ groups"}, {"frequency_cm-1": 352, "symmetry": "E1u (⊥ c)", "relative_intensity": 1, "raman_active": false, "kinetic_energy": "O 50%, Fe 27%, Se 23%"}, {"frequency_cm-1": 357, "symmetry": "Bu", "relative_intensity": null, "raman_active": false, "kinetic_energy": "O 90%", "motion": "bends SeO₃ groups"}, {"frequency_cm-1": 364, "symmetry": "E2g", "relative_intensity": null, "raman_active": true, "kinetic_energy": "O 53%, Fe 38%"}, {"frequency_cm-1": 372, "symmetry": "Ag", "relative_intensity": null, "raman_active": true, "kinetic_energy": "O 82%", "motion": "bends SeO₃ groups"}, {"frequency_cm-1": 407, "symmetry": "E2u", "relative_intensity": null, "raman_active": false, "kinetic_energy": "O 88%", "motion": "bends SeO₃ groups"}, {"frequency_cm-1": 415, "symmetry": "Au (∥ c)", "relative_intensity": 46, "raman_active": false, "kinetic_energy": "O 88%", "motion": "bends SeO₃ groups"}, {"frequency_cm-1": 426, "symmetry": "E1u (⊥ c)", "relative_intensity": 39, "raman_active": false, "kinetic_energy": "O 86%", "motion": "bends SeO₃ groups"}, {"frequency_cm-1": 429, "symmetry": "E1g", "relative_intensity": null, "raman_active": true, "kinetic_energy": "O 95%", "motion": "bends SeO₃ groups"}, {"frequency_cm-1": 433, "symmetry": "E2g", "relative_intensity": null, "raman_active": true, "kinetic_energy": "O 77%", "motion": "bends SeO₃ groups"}, {"frequency_cm-1": 436, "symmetry": "Bg", "relative_intensity": null, "raman_active": false, "kinetic_energy": "O 95%", "motion": "bends SeO₃ groups"}, {"frequency_cm-1": 451, "symmetry": "Bu", "relative_intensity": null, "raman_active": false, "kinetic_energy": "O 70%, Se 21%", "motion": "bends SeO₃ groups"}, {"frequency_cm-1": 463, "symmetry": "Ag", "relative_intensity": null, "raman_active": true, "kinetic_energy": "O 83%", "motion": "bends SeO₃ groups"}, {"frequency_cm-1": 631, "symmetry": "E2g", "relative_intensity": null, "raman_active": true, "kinetic_energy": "O 81%, Se 18%", "motion": "stretches Se–O antisymmetrically"}, {"frequency_cm-1": 655, "symmetry": "E1u (⊥ c)", "relative_intensity": 100, "raman_active": false, "kinetic_energy": "O 83%, Se 16%", "motion": "stretches Se–O antisymmetrically"}, {"frequency_cm-1": 681, "symmetry": "Ag", "relative_intensity": null, "raman_active": true, "kinetic_energy": "O 87%", "motion": "stretches Se–O antisymmetrically"}, {"frequency_cm-1": 726, "symmetry": "E1g", "relative_intensity": null, "raman_active": true, "kinetic_energy": "O 85%", "motion": "stretches Se–O antisymmetrically"}, {"frequency_cm-1": 734, "symmetry": "E2u", "relative_intensity": null, "raman_active": false, "kinetic_energy": "O 84%, Se 16%", "motion": "stretches Se–O antisymmetrically"}, {"frequency_cm-1": 766, "symmetry": "Bu", "relative_intensity": null, "raman_active": false, "kinetic_energy": "O 89%", "motion": "stretches Se–O"}, {"frequency_cm-1": 807, "symmetry": "Au (∥ c)", "relative_intensity": 89, "raman_active": false, "kinetic_energy": "O 88%", "motion": "stretches Se–O antisymmetrically"}, {"frequency_cm-1": 834, "symmetry": "Bg", "relative_intensity": null, "raman_active": false, "kinetic_energy": "O 85%, Se 15%", "motion": "stretches Se–O antisymmetrically"}, {"frequency_cm-1": 853, "symmetry": "E1u (⊥ c)", "relative_intensity": 44, "raman_active": false, "kinetic_energy": "O 91%", "motion": "stretches Se–O symmetrically"}, {"frequency_cm-1": 861, "symmetry": "E2g", "relative_intensity": null, "raman_active": true, "kinetic_energy": "O 91%", "motion": "stretches Se–O symmetrically"}, {"frequency_cm-1": 881, "symmetry": "Ag", "relative_intensity": null, "raman_active": true, "kinetic_energy": "O 92%", "motion": "stretches Se–O symmetrically"}, {"frequency_cm-1": 914, "symmetry": "Bu", "relative_intensity": null, "raman_active": false, "kinetic_energy": "O 90%", "motion": "stretches Se–O"}]}, "structure": {"cell": {"a": 7.942, "c": 7.371}, "sites": [["Fe", "4f", "1/3", "2/3", 0.0467], ["Se", "6h", 0.3056, 0.0331, 0.25], ["O", "6h", 0.1203, 0.5221, 0.25], ["O", "12i", 0.1781, 0.7599, 0.5706]], "relaxed_in": "r²SCAN+U (U = 2.5 eV on Fe)", "starting_structure": "a measured one from the Crystallography Open Database"}, "ground_state": {"method": "r²SCAN+U", "program": "dft", "energy_above_hull_meV_per_atom": 0, "magnetic_order": "antiferromagnetic"}, "notes_on_the_results": {"notes": ["The second strongest line, at 807 cm⁻¹, is 89% as strong as the strongest, so a small error could make them change places.", "The Born charges, as means over directions and each element's atoms, are 3.94 for Fe, 3.11 for Se and −1.91 for O. A line's dipole needn't follow from the mean Born charges, since their principal values run from 1.45 to 4.20 for Se and from −3.64 to −0.78 for O."]}, "run_times": {"this_property": ["r²SCAN+U finite-difference Γ-point phonons with their ground state (28 atoms, 4×4×4 k-mesh, spin-polarised): 24 min on 16 vCPUs (AMD EPYC).", "r²SCAN+U single point with Berry-phase polarisation, 17 runs (28 atoms, 4×4×4 k-mesh, spin-polarised): 87 s to 4.1 min each on 16 vCPUs (AMD EPYC), summing to 52 min.", "HSE06 single point (28 atoms, 3×3×3 k-mesh, spin-polarised): 69 s on 16 vCPUs (AMD EPYC).", "HSE06 DFPT permittivity and Born charges with their ground state (28 atoms, 3×3×3 k-mesh, spin-polarised): 23 min on 32 vCPUs (AMD EPYC).", "Together these used 33 vCPU-hours."]}}